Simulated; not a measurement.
{"formula": "GdTa4O12", "space_group": "Pm", "property": "band gap and magnetic moments under pressure", "method": {"name": "r²SCAN, from cells of slightly less and more volume with the shape and atoms relaxed, at 0 K", "program": "dft", "known_error": "In our tests of r²SCAN on nine mostly stiff crystals without moments, the gap's dE/d ln V was on average 1.0 eV from the measured one and its dE/dP 7 meV per GPa, though a soft crystal's error per GPa can be many times that, and those tests say nothing of a magnet's slopes."}, "notes": ["The slopes leave out spin–orbit coupling, which can change them.", "The remaining notes are on the crystal's structure and ground state.", "r²SCAN can choose the wrong magnetic order, or give one to a crystal that really has none."], "caution": "Some of these results are doubtful; see the notes after them.", "values": {"gap_slope_with_pressure_meV_per_GPa": 64.6, "gap_slope_with_log_volume_eV": -7.45, "least_direct_gap_slope_with_log_volume_eV": null, "log_moment_slope_with_log_volume": 0.09, "hydrostatic_bulk_modulus_GPa": 115}, "structure": {"cell": {"a": 5.4, "b": 7.863, "c": 5.457, "beta": 90.64}, "sites": [["Gd", "1a", 0, 0, 0], ["Ta", "2c", 0.0021, 0.2688, 0.5303], ["Ta", "2c", 0.5001, 0.2567, 0.0361], ["O", "1a", 0.5735, 0, 0.0622], ["O", "1a", 0.9477, 0, 0.5338], ["O", "1b", 0.0916, 0.5, 0.5447], ["O", "1b", 0.4495, 0.5, 0.0143], ["O", "2c", 0.2049, 0.2065, 0.2521], ["O", "2c", 0.2598, 0.1956, 0.7758], ["O", "2c", 0.7143, 0.2812, 0.3278], ["O", "2c", 0.7888, 0.2527, 0.8262]], "relaxed_in": "r²SCAN", "starting_structure": "a calculated one from the Materials Project"}, "ground_state": {"method": "r²SCAN", "program": "dft", "energy_above_hull_meV_per_atom": 98, "band_gap_eV": 0.33, "band_gap_with_spin_orbit_eV": 0.33, "magnetic_order": "ferromagnetic", "kind_of_order_is_decided_in_this_method": false}, "notes_on_the_results": {"notes": ["With 1% less and more volume (steps of 0.01 in ln V), and the shape and atoms relaxed, in the same magnetic order, the pressure changes by +1.17 and −1.14 GPa, which is a bulk modulus of 115 GPa. Each 1% of volume changes a by 0.41%, b by 0.24% and c by 0.35%, and the angles too.", "The r²SCAN gap changes by +71 meV when squeezed and by −78 meV when stretched, so dE/d ln V is −7.45 eV and dE/dP is 64.6 meV per GPa.", "The least direct gap changes by +64 meV when squeezed and by −71 meV when stretched. Those make no single slope. The squeezed side alone gives a dE/d ln V of −6.36 eV and the stretched side −7.10, and neither counts as a result.", "The integral of the spin density's size, which is 0.48 μB per atom, changes by −0.08% when squeezed and by +0.09% when stretched, so d ln m/d ln V is 0.09. The net moment doesn't change.", "The remaining notes are on the crystal's structure and ground state.", "The crystal's relaxation began in space group Amm2 with 17 atoms in the primitive cell, and didn't keep that symmetry.", "The magnetic order is undecided, since the lowest states are too close to rank with confidence.", "The gap depends on the order: in r²SCAN and on the same k-points, another state, with opposed spins and no net moment, has a gap that is 0.07 eV wider.", "In r²SCAN, a gap as narrow as this crystal's is often half the real one, or less."]}, "run_times": {"this_property": ["r²SCAN relaxation in a fixed cell, 9 runs (68 atoms, 48 k-points, spin-polarised): from 5.8 min (6 steps) to 12 min (9 steps) on 16 vCPUs, summing to 73 min.", "r²SCAN single point, 3 runs (17 atoms, 168 k-points, spin-polarised): 15 to 22 s each on 16 vCPUs (AMD EPYC), summing to 56 s.", "r²SCAN single point with band energies, 3 runs (17 atoms, 168 k-points, bands at 69 k-points, spin-polarised): 25 to 32 s each on 16 vCPUs (AMD EPYC), summing to 87 s.", "Together these used 20 vCPU-hours."]}}